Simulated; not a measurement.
{"formula": "MnCu12Ga3", "space_group": "P4/mmm", "property": "orbital make-up of the electronic states", "method": {"name": "r²SCAN, with Löwdin's projections of the states", "program": "our DFT code", "known_error": "In our tests on 61 crystals, our DFT code and VASP agreed within 0.05 eV on a centre and 1 point on a share nine times in ten, but another choice of orbitals often changes a share by 10 to 60% of itself, and typically moves a centre by 0.1 eV, or by 0.3 for an early metal's d and 0.7 for a metal's p."}, "notes": ["Our DFT code projects the states on free atoms' orbitals, made orthogonal by Löwdin's method, and our own script averages over energy, so counts and shares are approximate.", "A shell's centre is the mean energy of the middle 80% of its filled states, over all its element's atoms, and its marks are the means around their 10% and 90% points. Its count includes its share of the bonds, so a formally empty shell has one too.", "Energies are from the Fermi level, and states are counted down to −12 eV, or −17 for Ga 4s and Ga 4p. A shell may have gaps between its marks, so its centre is a mean and needn't be a level. Weight in a distant band can pull a mark far out, and the centre too.", "Densities of states are of both spins, and are converged to about 5%, except beside narrow peaks and in dips. Those at the Fermi level are averaged over about 0.1 eV, so beside a steep edge they take in its tail.", "The rest of the states lies in shells that aren't named, such as most elements' outer s, or in no orbital, as between the atoms. Most metals' empty p shells aren't projected on, so their neighbours' counts and shares take in part of that weight.", "The remaining notes are on the crystal's structure and ground state.", "r²SCAN can give a metal moments that are too large, or that the real one lacks, and can choose the wrong order."], "values": {"filled_shells": {"Mn 3d": {"electrons_per_atom": 5.5, "centre_eV": -3.39, "lower_mark_eV": -5.1, "upper_mark_eV": -1.6}, "Cu 3d": {"electrons_per_atom": 9.7, "centre_eV": -3.36, "lower_mark_eV": -4.7, "upper_mark_eV": -2.2}, "Ga 4s": {"electrons_per_atom": 1.4, "centre_eV": -7.19, "lower_mark_eV": -10.1, "upper_mark_eV": -1.6}, "Ga 4p": {"electrons_per_atom": 2.8, "centre_eV": -4.09, "lower_mark_eV": -7.7, "upper_mark_eV": -0.5}}, "states_at_the_fermi_level_per_eV_per_atom": 0.29, "mean_states_per_eV_per_atom_in_ranges_from_the_fermi_level": {"−1.5 to 0 eV": 0.34, "−0.3 to 0 eV": 0.34, "0 to 0.3 eV": 0.27, "0 to 1.5 eV": 0.31}, "shares_at_the_fermi_level_percent": {"Ga 4p": 30, "Cu 3d": 24, "Mn 3d": 8, "Ga 4s": 4, "the rest": 33}, "states_at_the_fermi_level_per_eV_per_atom_of_its_element": {"Mn 3d": 0.38, "Cu 3d": 0.093, "Ga 4s": 0.068, "Ga 4p": 0.45}}, "structure": {"cell": {"a": 3.671, "c": 14.485}, "sites": [["Mn", "1a", 0, 0, 0], ["Cu", "1c", 0.5, 0.5, 0], ["Cu", "1d", 0.5, 0.5, 0.5], ["Cu", "2h", 0.5, 0.5, 0.2524], ["Cu", "4i", 0, 0.5, 0.1266], ["Cu", "4i", 0, 0.5, 0.3755], ["Ga", "1b", 0, 0, 0.5], ["Ga", "2g", 0, 0, 0.2501]], "relaxed_in": "r²SCAN", "starting_structure": "a calculated one from the Alexandria database"}, "ground_state": {"method": "r²SCAN", "program": "our DFT code", "energy_above_hull_meV_per_atom": 29, "magnetic_order": "antiferromagnetic"}, "notes_on_the_results": {"notes": ["Within 1.5 eV of the Fermi level the density of states, per eV and atom and averaged over about 0.1 eV, is highest (0.40) at −0.75 eV. Within 1.5 eV of the Fermi level it is lowest (0.26) at −1.40 eV."]}, "run_times": {"this_property": ["Our DFT code, r²SCAN single point with density of states (32 atoms, 300 k-points, 972-point k-mesh for the density of states, spin-polarised): 7.3 min on 16 vCPUs (Intel Xeon)."]}}